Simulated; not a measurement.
{"subject": "Diffusion of Ta along the Σ5 (001) twist boundary of Cu (fcc)", "series": ["Solutes and the host's own atoms diffusing along the Σ5 (001) twist boundary of Cu (fcc), in which the moving element changes", "Diffusion of Ta along grain boundaries of Cu (fcc), in which the boundary changes", "Diffusion of Ta along the Σ5 (001) twist boundary of metals, in which the host changes"], "method": "Plane-wave PAW r²SCAN, at a cutoff of 450 eV, with no spin–orbit coupling, zero-point energy, tunnelling or entropy. The periodic cell has 150 sites and one defect, 8.0 Å from its images. Its size is fixed, as are the atoms at its second boundary, 14.6 Å away on one side and 12.8 Å on the other side. The perfect crystal's cell has 108 sites, and meshes that are about as dense. A learned potential proposed the defect's forms and the hops between them, some of several atoms at once, within about 4.5 Å of the boundary. An optimiser of ours then relaxed on r²SCAN's forces the forms that might be lowest, and the forms and saddles of the lowest routes, aiming at 0.03 eV/Å, on 6 k-points and with a Gaussian smearing of 0.25 eV. It passed by those of the host's hops that the potential, corrected by the case's DFT results, put about 0.3 eV or more under their route's top. Hops in which atoms pass from site to site in a ring round the cell were left out. Each relaxed hop was traced from end to end, in steps that move no atom by more than about 1 Å, so a short one may have no points but its ends and its top. No frequencies were calculated. Each energy is a single point on 33 k-points, with a search for lower electronic states, extrapolated from a smearing of 0.15 eV. There the program solves a few k-points and interpolates to the rest, and the search's trials take a coarser mesh. The other methods are such single points on r²SCAN's deciding structures, on 33 k-points, scaled to their own volume of Cu: PBEsol (360 eV, lengths × 0.9964) and RPBE (360 eV, lengths × 1.0269). Lengths, charges and moments are r²SCAN's. A route is a chain of hops that carries Ta on without end, at least partly along the named direction, and its migration barrier is its highest point over that defect's lowest form. A guest and its vacancy or extra atom travel together, within about half the cell's width, so routes on which they part are left out. Each activation energy counts from the lowest state in its own cell, so where the boundary binds the mover it can have a higher one than the crystal and still carry more. An activation energy adds the cost of forming that defect from the lowest state of Ta in the same cell, with the host's atoms taken from or given to the perfect crystal.", "known_errors": "In random cases without a gap, a second search, twice as hard and on another potential, changed the easiest direction's value by 0.03 eV on average (2% of the mean value), and by over 0.1 eV in 4 of 32, and the other direction's by 0.02 eV on average (1% of the mean value), and by over 0.1 eV in 3 of 32. In tests, mostly of metals' grain boundaries, a new search in a cell of about twice the area changed the easiest direction's value by 0.15 eV on average (8% of the mean value), and by over 0.1 eV in 7 of 12, and the other direction's by 0.13 eV on average (6% of the mean value), and by over 0.1 eV in 3 of 11. One ordered boundary or interface at 0 K isn't a real one, which is more disordered and has many routes.", "lab_check": "This sort missed its lab check, of activation energies in metals. Differences between guests in one metal were off by 0.41 eV, or 148% of their measured size. Differences between metals' self-diffusion were off by 0.50 eV, or 54% of their measured size. Most guests' measurements are of the triple product, which includes segregation, and were compared with the route's top over the guest in the perfect crystal. The median of three of our higher-energy boundaries stood for a polycrystal. Each was taken in its easiest direction, though a real polycrystal needs the harder ones too.", "clean_boundary": {"method": "r²SCAN", "crystal": "fcc", "sigma": 5, "disorientation_deg": 36.87, "energy_J_m2": 0.824, "excess_volume_A": 0.3, "work_of_separation_J_m2": 2.66, "roomiest_hole_radius_A": 1.87, "roomiest_hole_radius_in_the_bulk_A": 1.79, "repeat_in_coincidence_cells": 1, "found_by": "A search of 11,328 trials on interatomic potentials, ranked by the learned PET-MAD, varied the grains' slide, the boundary's number of atoms and its repeat, at the crystal's composition. r²SCAN relaxed the lowest candidates, and this is the lowest of those that ended soundly, or the simplest that ties with it. Another form lies within 3% of its energy."}, "doubts": ["Some of these results are doubtful; see the notes after them."], "in_the_perfect_crystal": [{"defect": "Ta on a site", "searched": {"PET-MAD": {"starts": 5, "forms": 1}, "r²SCAN": {"forms": 1}}, "forms": [{"form": "A", "Ta": {"neighbours_A": {"Cu": [2.59, 2.59, 2.59, 2.59, 2.59, 2.59, 2.59, 2.59, 2.59, 2.59, 2.59, 2.59]}, "next_atom_beyond_those_A": 3.57, "Voronoi_volume_A3": 12.3, "from_the_nearest_Cu_site_A": 0.0, "Bader_charge_e": 1.18, "moment_muB": 0.0}, "over_the_lowest_form_eV": {"r²SCAN": 0.0}}], "lowest_form_over_the_lowest_state_of_Ta_here_eV": {"r²SCAN": 0.0, "PBEsol": 0.0, "RPBE": 0.0}}, {"defect": "Ta in place of Cu, with one Cu vacancy", "searched": {"PET-MAD": {"starts": 20, "forms": 6, "paths": 8}, "r²SCAN": {"forms": 6, "paths": 2}}, "forms": [{"form": "A", "Ta": {"neighbours_A": {"Cu": [2.59, 2.59, 2.59, 2.59, 2.59, 2.59, 2.59, 2.59, 2.6, 2.6, 2.6, 2.6]}, "next_atom_beyond_those_A": 3.57, "Voronoi_volume_A3": 12.3, "from_the_nearest_Cu_site_A": 0.01, "Bader_charge_e": 1.18, "moment_muB": 0.0}, "emptiest_Cu_site_before_it_was_emptied": {"neighbours_A": {"Cu": [2.53, 2.53, 2.53, 2.53, 2.53, 2.53, 2.53, 2.53, 2.53, 2.53, 2.53, 2.53]}, "next_atom_beyond_those_A": 3.58, "Voronoi_volume_A3": 11.4}, "nearest_atom_to_that_site_now_A": 2.48, "Ta_to_that_A": 6.68, "over_the_lowest_form_eV": {"r²SCAN": 0.0}}, {"form": "B", "Ta": {"neighbours_A": {"Cu": [2.55, 2.55, 2.55, 2.55, 2.58, 2.58, 2.64, 2.64, 2.64, 2.64, 2.67]}, "next_atom_beyond_those_A": 3.39, "Voronoi_volume_A3": 13.5, "from_the_nearest_Cu_site_A": 0.16, "Bader_charge_e": 1.19, "moment_muB": 0.0}, "emptiest_Cu_site_before_it_was_emptied": {"neighbours_A": {"Cu": [2.53, 2.53, 2.53, 2.53, 2.53, 2.53, 2.53, 2.53, 2.53, 2.53, 2.53, 2.53]}, "next_atom_beyond_those_A": 3.58, "Voronoi_volume_A3": 11.4}, "nearest_atom_to_that_site_now_A": 2.36, "Ta_to_that_A": 2.36, "over_the_lowest_form_eV": {"r²SCAN": 0.01}}, {"form": "C", "Ta": {"neighbours_A": {"Cu": [2.58, 2.58, 2.58, 2.58, 2.59, 2.59, 2.6, 2.6, 2.6, 2.6, 2.61, 2.62]}, "next_atom_beyond_those_A": 3.55, "Voronoi_volume_A3": 12.3, "from_the_nearest_Cu_site_A": 0.03, "Bader_charge_e": 1.18, "moment_muB": 0.0}, "emptiest_Cu_site_before_it_was_emptied": {"neighbours_A": {"Cu": [2.53, 2.53, 2.53, 2.53, 2.53, 2.53, 2.53, 2.53, 2.53, 2.53, 2.53, 2.53]}, "next_atom_beyond_those_A": 3.58, "Voronoi_volume_A3": 11.4}, "nearest_atom_to_that_site_now_A": 2.41, "Ta_to_that_A": 5.03, "over_the_lowest_form_eV": {"r²SCAN": 0.02}}, {"form": "D", "Ta": {"neighbours_A": {"Cu": [2.58, 2.58, 2.58, 2.59, 2.59, 2.59, 2.59, 2.59, 2.59, 2.59, 2.59, 2.59]}, "next_atom_beyond_those_A": 3.57, "Voronoi_volume_A3": 12.2, "from_the_nearest_Cu_site_A": 0.0, "Bader_charge_e": 1.17, "moment_muB": 0.0}, "emptiest_Cu_site_before_it_was_emptied": {"neighbours_A": {"Cu": [2.53, 2.53, 2.53, 2.53, 2.53, 2.53, 2.53, 2.53, 2.53, 2.53, 2.53, 2.53]}, "next_atom_beyond_those_A": 3.58, "Voronoi_volume_A3": 11.4}, "nearest_atom_to_that_site_now_A": 2.48, "Ta_to_that_A": 3.58, "over_the_lowest_form_eV": {"r²SCAN": 0.06}}], "lowest_form_over_the_lowest_state_of_Ta_here_eV": {"r²SCAN": 1.12, "PBEsol": 1.22, "RPBE": 0.97}, "main_hops": [{"hop": 1, "between_forms": ["B", "B"], "atoms_that_move_A": [["Ta", 2.2]], "Ta_at_the_top": {"neighbours_A": {"Cu": [2.45, 2.45, 2.45, 2.45, 2.75, 2.75, 2.75, 2.75]}, "next_atom_beyond_those_A": 3.27, "Voronoi_volume_A3": 15.1, "Bader_charge_e": 1.21, "moment_muB": 0.0}, "top_over_its_two_ends_eV": {"r²SCAN": [0.76, 0.76]}, "top_over_the_lowest_form_eV": {"r²SCAN": 0.77}}], "lowest_route_in_any_direction": {"hops_in_a_repeat": 5, "repeat_A": 2.53, "highest_hop": 1, "migration_barrier_eV": {"r²SCAN": 0.77, "PBEsol": 0.75, "RPBE": 0.79}}}, {"defect": "Ta as an interstitial, or on a site beside an interstitial Cu atom", "not_calculated": "The learned potential put this defect's forms, and any routes that it found, over 1 eV above another's."}], "at_the_boundary": [{"defect": "Ta on a site", "searched": {"PET-MAD": {"starts": 36, "forms": 20}, "r²SCAN": {"forms": 3}}, "forms": [{"form": "A", "Ta": {"height_A": 0.83, "neighbours_A": {"Cu": [2.65, 2.65, 2.66, 2.66, 2.67, 2.67, 2.67, 2.67, 2.69, 2.69, 2.69, 2.69]}, "next_atom_beyond_those_A": 3.48, "Voronoi_volume_A3": 13.8, "from_the_nearest_Cu_site_A": 0.02, "Bader_charge_e": 1.22, "moment_muB": 0.0}, "over_the_lowest_form_eV": {"r²SCAN": 0.0}}, {"form": "B", "Ta": {"height_A": 0.85, "neighbours_A": {"Cu": [2.65, 2.65, 2.66, 2.66, 2.67, 2.67, 2.67, 2.67, 2.68, 2.69, 2.69, 2.69]}, "next_atom_beyond_those_A": 3.47, "Voronoi_volume_A3": 13.8, "from_the_nearest_Cu_site_A": 0.01, "Bader_charge_e": 1.22, "moment_muB": 0.0}, "over_the_lowest_form_eV": {"r²SCAN": 0.0}}], "lowest_form_over_the_lowest_state_of_Ta_here_eV": {"r²SCAN": 0.0, "PBEsol": 0.0, "RPBE": 0.0}}, {"defect": "Ta in place of Cu, with one Cu vacancy", "searched": {"PET-MAD": {"starts": 292, "forms": 288, "paths": 322}, "r²SCAN": {"forms": 41, "paths": 29, "further_tops_looked_at": 11}}, "forms": [{"form": "A", "Ta": {"height_A": 0.68, "neighbours_A": {"Cu": [2.58, 2.6, 2.63, 2.64, 2.66, 2.67, 2.67, 2.69, 2.72, 2.78, 2.8, 2.82]}, "next_atom_beyond_those_A": 3.47, "Voronoi_volume_A3": 14.0, "from_the_nearest_Cu_site_A": 0.45, "Bader_charge_e": 1.23, "moment_muB": 0.0}, "emptiest_Cu_site_before_it_was_emptied": {"height_A": 1.08, "neighbours_A": {"Cu": [2.35, 2.47, 2.47, 2.47, 2.51, 2.51, 2.52, 2.54, 2.61, 2.62]}, "next_atom_beyond_those_A": 3.17, "Voronoi_volume_A3": 12.2}, "nearest_atom_to_that_site_now_A": 1.51, "Ta_to_that_A": 1.91, "host_atoms_well_off_their_sites": 1, "over_the_lowest_form_eV": {"r²SCAN": 0.0}}, {"form": "B", "Ta": {"height_A": 2.45, "neighbours_A": {"Cu": [2.59, 2.61, 2.63, 2.64, 2.66, 2.68, 2.68, 2.69, 2.71, 2.79, 2.79, 2.82]}, "next_atom_beyond_those_A": 3.48, "Voronoi_volume_A3": 14.0, "from_the_nearest_Cu_site_A": 0.41, "Bader_charge_e": 1.22, "moment_muB": 0.0}, "emptiest_Cu_site_before_it_was_emptied": {"height_A": 1.08, "neighbours_A": {"Cu": [2.35, 2.47, 2.47, 2.47, 2.5, 2.51, 2.52, 2.53, 2.6, 2.61]}, "next_atom_beyond_those_A": 3.19, "Voronoi_volume_A3": 12.2}, "nearest_atom_to_that_site_now_A": 1.66, "Ta_to_that_A": 4.03, "host_atoms_well_off_their_sites": 5, "over_the_lowest_form_eV": {"r²SCAN": 0.01}}, {"form": "C", "Ta": {"height_A": 2.45, "neighbours_A": {"Cu": [2.59, 2.6, 2.62, 2.63, 2.66, 2.67, 2.7, 2.7, 2.71, 2.79, 2.81, 2.82]}, "next_atom_beyond_those_A": 3.49, "Voronoi_volume_A3": 14.0, "from_the_nearest_Cu_site_A": 0.41, "Bader_charge_e": 1.22, "moment_muB": 0.0}, "emptiest_Cu_site_before_it_was_emptied": {"height_A": 1.08, "neighbours_A": {"Cu": [2.35, 2.47, 2.47, 2.47, 2.51, 2.51, 2.52, 2.53, 2.6, 2.61]}, "next_atom_beyond_those_A": 3.19, "Voronoi_volume_A3": 12.2}, "nearest_atom_to_that_site_now_A": 1.63, "Ta_to_that_A": 4.03, "host_atoms_well_off_their_sites": 5, "over_the_lowest_form_eV": {"r²SCAN": 0.02}}, {"form": "D", "Ta": {"height_A": 0.89, "neighbours_A": {"Cu": [2.5, 2.54, 2.61, 2.62, 2.63, 2.68, 2.73, 2.73, 2.74, 2.74, 2.86, 2.86, 3.09]}, "next_atom_beyond_those_A": 3.75, "Voronoi_volume_A3": 13.8, "from_the_nearest_Cu_site_A": 0.41, "Bader_charge_e": 1.21, "moment_muB": 0.0}, "emptiest_Cu_site_before_it_was_emptied": {"height_A": 1.08, "neighbours_A": {"Cu": [2.35, 2.47, 2.47, 2.47, 2.5, 2.51, 2.52, 2.53, 2.61, 2.61]}, "next_atom_beyond_those_A": 3.19, "Voronoi_volume_A3": 12.2}, "nearest_atom_to_that_site_now_A": 1.38, "Ta_to_that_A": 3.4, "host_atoms_well_off_their_sites": 1, "over_the_lowest_form_eV": {"r²SCAN": 0.24}}, {"form": "E", "Ta": {"height_A": 0.88, "neighbours_A": {"Cu": [2.5, 2.54, 2.61, 2.62, 2.62, 2.68, 2.72, 2.73, 2.75, 2.76, 2.84, 2.87, 3.06]}, "next_atom_beyond_those_A": 3.74, "Voronoi_volume_A3": 13.8, "from_the_nearest_Cu_site_A": 0.44, "Bader_charge_e": 1.21, "moment_muB": 0.0}, "emptiest_Cu_site_before_it_was_emptied": {"height_A": 1.08, "neighbours_A": {"Cu": [2.35, 2.47, 2.47, 2.47, 2.51, 2.51, 2.52, 2.53, 2.6, 2.61]}, "next_atom_beyond_those_A": 3.19, "Voronoi_volume_A3": 12.2}, "nearest_atom_to_that_site_now_A": 1.33, "Ta_to_that_A": 3.38, "host_atoms_well_off_their_sites": 1, "over_the_lowest_form_eV": {"r²SCAN": 0.27}}, {"form": "F", "Ta": {"height_A": 0.92, "neighbours_A": {"Cu": [2.48, 2.49, 2.54, 2.55, 2.66, 2.74, 2.77, 2.82, 2.84, 2.86, 2.92, 2.95, 2.96]}, "next_atom_beyond_those_A": 3.74, "Voronoi_volume_A3": 14.1, "from_the_nearest_Cu_site_A": 0.78, "Bader_charge_e": 1.19, "moment_muB": 0.0}, "emptiest_Cu_site_before_it_was_emptied": {"height_A": 1.08, "neighbours_A": {"Cu": [2.35, 2.47, 2.47, 2.47, 2.51, 2.51, 2.52, 2.54, 2.61, 2.61]}, "next_atom_beyond_those_A": 3.16, "Voronoi_volume_A3": 12.2}, "nearest_atom_to_that_site_now_A": 1.75, "Ta_to_that_A": 1.75, "host_atoms_well_off_their_sites": 1, "over_the_lowest_form_eV": {"r²SCAN": 0.29}}, {"form": "G", "Ta": {"height_A": 0.91, "neighbours_A": {"Cu": [2.48, 2.49, 2.54, 2.56, 2.66, 2.75, 2.77, 2.82, 2.84, 2.87, 2.91, 2.94, 2.96]}, "next_atom_beyond_those_A": 3.75, "Voronoi_volume_A3": 14.1, "from_the_nearest_Cu_site_A": 0.79, "Bader_charge_e": 1.19, "moment_muB": 0.0}, "emptiest_Cu_site_before_it_was_emptied": {"height_A": 1.07, "neighbours_A": {"Cu": [2.35, 2.47, 2.47, 2.47, 2.51, 2.51, 2.52, 2.54, 2.6, 2.61]}, "next_atom_beyond_those_A": 3.17, "Voronoi_volume_A3": 12.2}, "nearest_atom_to_that_site_now_A": 1.75, "Ta_to_that_A": 1.75, "host_atoms_well_off_their_sites": 1, "over_the_lowest_form_eV": {"r²SCAN": 0.3}}], "lowest_form_over_the_lowest_state_of_Ta_here_eV": {"r²SCAN": 0.48, "PBEsol": 0.54, "RPBE": 0.44}, "main_hops": [{"hop": 1, "between_forms": ["one that isn't listed", "one that isn't listed"], "atoms_that_move_A": [["Cu", 1.5], ["Ta", 1.31], ["Cu", 1.07]], "Ta_at_the_top": {"height_A": 0.81, "neighbours_A": {"Cu": [2.48, 2.53, 2.55, 2.56, 2.57, 2.68, 2.68, 2.69, 2.71, 2.81]}, "next_atom_beyond_those_A": 3.3, "Voronoi_volume_A3": 14.4, "Bader_charge_e": 1.18, "moment_muB": 0.0}, "top_over_the_lowest_form_eV": {"r²SCAN": 0.44}}, {"hop": 2, "between_forms": ["one that isn't listed", "E"], "atoms_that_move_A": [["Cu", 1.67], ["Cu", 1.22], ["Cu", 0.95]], "Cu_at_the_top": {"height_A": 0.92, "neighbours_A": {"Cu": [2.32, 2.33, 2.43, 2.46, 2.54, 2.57, 2.6]}, "next_atom_beyond_those_A": 3.04, "Voronoi_volume_A3": 13.2, "Bader_charge_e": -0.03, "moment_muB": -0.0}, "top_over_the_lowest_form_eV": {"r²SCAN": 0.45}}, {"hop": 3, "between_forms": ["one that isn't listed", "one that isn't listed"], "atoms_that_move_A": [["Cu", 1.69], ["Cu", 1.21], ["Cu", 1.0]], "Cu_at_the_top": {"height_A": 0.92, "neighbours_A": {"Cu": [2.32, 2.33, 2.43, 2.45, 2.55, 2.57, 2.61]}, "next_atom_beyond_those_A": 3.04, "Voronoi_volume_A3": 13.3, "Bader_charge_e": -0.03, "moment_muB": -0.0}, "top_over_the_lowest_form_eV": {"r²SCAN": 0.46}}, {"hop": 4, "between_forms": ["one that isn't listed", "one that isn't listed"], "atoms_that_move_A": [["Cu", 1.7], ["Cu", 1.21], ["Cu", 0.98]], "Cu_at_the_top": {"height_A": 0.9, "neighbours_A": {"Cu": [2.32, 2.33, 2.43, 2.46, 2.54, 2.57, 2.6]}, "next_atom_beyond_those_A": 3.01, "Voronoi_volume_A3": 13.2, "Bader_charge_e": -0.03, "moment_muB": 0.0}, "top_over_the_lowest_form_eV": {"r²SCAN": 0.47}}, {"hop": 5, "between_forms": ["D", "G"], "atoms_that_move_A": [["Cu", 1.47], ["Ta", 1.4], ["Cu", 1.03]], "Ta_at_the_top": {"height_A": 0.83, "neighbours_A": {"Cu": [2.48, 2.53, 2.55, 2.56, 2.56, 2.68, 2.68, 2.68, 2.72, 2.8]}, "next_atom_beyond_those_A": 3.3, "Voronoi_volume_A3": 14.4, "Bader_charge_e": 1.18, "moment_muB": 0.0}, "top_over_its_two_ends_eV": {"r²SCAN": [0.23, 0.18]}, "top_over_the_lowest_form_eV": {"r²SCAN": 0.47}}, {"hop": 6, "between_forms": ["E", "F"], "atoms_that_move_A": [["Cu", 1.43], ["Ta", 1.37], ["Cu", 1.01]], "Ta_at_the_top": {"height_A": 0.84, "neighbours_A": {"Cu": [2.47, 2.53, 2.55, 2.57, 2.57, 2.68, 2.68, 2.68, 2.72, 2.8]}, "next_atom_beyond_those_A": 3.29, "Voronoi_volume_A3": 14.4, "Bader_charge_e": 1.18, "moment_muB": 0.0}, "top_over_its_two_ends_eV": {"r²SCAN": [0.21, 0.18]}, "top_over_the_lowest_form_eV": {"r²SCAN": 0.48}}, {"hop": 7, "between_forms": ["one that isn't listed", "one that isn't listed"], "atoms_that_move_A": [["Cu", 1.53], ["Ta", 1.32], ["Cu", 1.07]], "Ta_at_the_top": {"height_A": 0.82, "neighbours_A": {"Cu": [2.47, 2.53, 2.54, 2.57, 2.58, 2.67, 2.68, 2.68, 2.73, 2.81]}, "next_atom_beyond_those_A": 3.25, "Voronoi_volume_A3": 14.4, "Bader_charge_e": 1.18, "moment_muB": 0.0}, "top_over_the_lowest_form_eV": {"r²SCAN": 0.48}}], "lowest_route_along_[310]": {"hops_in_a_repeat": 18, "repeat_A": {"[310]": 5.65, "[-130]": 0.0}, "highest_hop": 6, "migration_barrier_eV": {"r²SCAN": 0.48, "PBEsol": 0.44, "RPBE": 0.4}}, "lowest_route_along_[-130]": {"hops_in_a_repeat": 18, "repeat_A": {"[310]": 0.0, "[-130]": 5.65}, "highest_hop": 7, "migration_barrier_eV": {"r²SCAN": 0.48, "PBEsol": 0.45, "RPBE": 0.4}}}, {"defect": "Ta as an interstitial, or on a site beside an interstitial Cu atom", "searched": {"PET-MAD": {"starts": 258, "forms": 203, "paths": 1276}, "r²SCAN": {"forms": 39, "paths": 20, "further_tops_looked_at": 31}}, "forms": [{"form": "A", "Ta": {"height_A": 2.58, "neighbours_A": {"Cu": [2.6, 2.62, 2.63, 2.67, 2.7, 2.7, 2.71, 2.71, 2.73, 2.75, 2.75, 2.76, 2.77]}, "next_atom_beyond_those_A": 3.25, "Voronoi_volume_A3": 13.7, "from_the_nearest_Cu_site_A": 0.3, "Bader_charge_e": 1.26, "moment_muB": 0.0}, "Cu_atom_farthest_off_a_site": {"height_A": 0.62, "neighbours_A": {"Cu": [2.28, 2.3, 2.34, 2.38, 2.42, 2.46, 2.49, 2.55, 2.81, 2.9], "Ta": [2.75]}, "next_atom_beyond_those_A": 3.52, "Voronoi_volume_A3": 11.3, "from_the_nearest_Cu_site_A": 1.35}, "Ta_to_that_A": 2.75, "host_atoms_well_off_their_sites": 3, "over_the_lowest_form_eV": {"r²SCAN": 0.0}}, {"form": "B", "Ta": {"height_A": 2.57, "neighbours_A": {"Cu": [2.61, 2.62, 2.64, 2.67, 2.7, 2.71, 2.71, 2.72, 2.73, 2.73, 2.75, 2.76, 2.77]}, "next_atom_beyond_those_A": 3.24, "Voronoi_volume_A3": 13.7, "from_the_nearest_Cu_site_A": 0.31, "Bader_charge_e": 1.26, "moment_muB": 0.0}, "Cu_atom_farthest_off_a_site": {"height_A": 0.63, "neighbours_A": {"Cu": [2.27, 2.31, 2.33, 2.38, 2.42, 2.46, 2.48, 2.56, 2.83, 2.9], "Ta": [2.75]}, "next_atom_beyond_those_A": 3.53, "Voronoi_volume_A3": 11.3, "from_the_nearest_Cu_site_A": 1.36}, "Ta_to_that_A": 2.75, "host_atoms_well_off_their_sites": 3, "over_the_lowest_form_eV": {"r²SCAN": 0.02}}, {"form": "C", "Ta": {"height_A": 0.89, "neighbours_A": {"Cu": [2.66, 2.66, 2.66, 2.66, 2.67, 2.67, 2.68, 2.68, 2.69, 2.69, 2.7, 2.7]}, "next_atom_beyond_those_A": 3.43, "Voronoi_volume_A3": 14.0, "from_the_nearest_Cu_site_A": 0.03, "Bader_charge_e": 1.23, "moment_muB": 0.0}, "Cu_atom_farthest_off_a_site": {"height_A": 0.88, "neighbours_A": {"Cu": [2.27, 2.33, 2.33, 2.44, 2.44, 2.47, 2.47, 2.61, 2.61]}, "next_atom_beyond_those_A": 3.03, "Voronoi_volume_A3": 11.6, "from_the_nearest_Cu_site_A": 1.14}, "Ta_to_that_A": 4.52, "host_atoms_well_off_their_sites": 6, "over_the_lowest_form_eV": {"r²SCAN": 0.04}}, {"form": "D", "Ta": {"height_A": 0.85, "neighbours_A": {"Cu": [2.49, 2.56, 2.63, 2.63, 2.64, 2.65, 2.69, 2.71, 2.73, 2.73, 2.75, 2.97, 3.1]}, "next_atom_beyond_those_A": 3.26, "Voronoi_volume_A3": 13.6, "from_the_nearest_Cu_site_A": 0.28, "Bader_charge_e": 1.25, "moment_muB": 0.0}, "Cu_atom_farthest_off_a_site": {"height_A": 0.66, "neighbours_A": {"Cu": [2.27, 2.28, 2.32, 2.4, 2.43, 2.45, 2.57, 2.58, 2.86, 2.94], "Ta": [2.73]}, "next_atom_beyond_those_A": 3.46, "Voronoi_volume_A3": 11.6, "from_the_nearest_Cu_site_A": 1.24}, "Ta_to_that_A": 2.73, "host_atoms_well_off_their_sites": 3, "over_the_lowest_form_eV": {"r²SCAN": 0.28}}, {"form": "E", "Ta": {"height_A": 0.85, "neighbours_A": {"Cu": [2.49, 2.55, 2.56, 2.59, 2.6, 2.6, 2.69, 2.72, 2.73, 2.75, 2.94, 2.98, 3.13]}, "next_atom_beyond_those_A": 3.26, "Voronoi_volume_A3": 13.5, "from_the_nearest_Cu_site_A": 0.51, "Bader_charge_e": 1.21, "moment_muB": 0.0}, "Cu_atom_farthest_off_a_site": {"height_A": 0.58, "neighbours_A": {"Cu": [2.24, 2.28, 2.36, 2.46, 2.47, 2.47, 2.54, 2.55, 2.65, 2.76]}, "next_atom_beyond_those_A": 3.11, "Voronoi_volume_A3": 11.6, "from_the_nearest_Cu_site_A": 1.35}, "Ta_to_that_A": 3.26, "host_atoms_well_off_their_sites": 3, "over_the_lowest_form_eV": {"r²SCAN": 0.53}}, {"form": "F", "Ta": {"height_A": 0.95, "neighbours_A": {"Cu": [2.5, 2.53, 2.54, 2.58, 2.6, 2.64, 2.7, 2.7, 2.7, 2.71, 2.71, 2.9, 2.98]}, "next_atom_beyond_those_A": 3.48, "Voronoi_volume_A3": 13.1, "from_the_nearest_Cu_site_A": 0.5, "Bader_charge_e": 1.2, "moment_muB": 0.0}, "Cu_atom_farthest_off_a_site": {"height_A": 0.49, "neighbours_A": {"Cu": [2.25, 2.34, 2.36, 2.38, 2.39, 2.39, 2.58, 2.59, 2.6, 2.74]}, "next_atom_beyond_those_A": 3.24, "Voronoi_volume_A3": 11.2, "from_the_nearest_Cu_site_A": 1.65}, "Ta_to_that_A": 3.98, "host_atoms_well_off_their_sites": 6, "over_the_lowest_form_eV": {"r²SCAN": 0.6}}, {"form": "G", "Ta": {"height_A": 0.89, "neighbours_A": {"Cu": [2.39, 2.46, 2.46, 2.49, 2.49, 2.66, 2.66, 2.69, 2.69, 2.89, 2.89]}, "next_atom_beyond_those_A": 3.16, "Voronoi_volume_A3": 12.9, "from_the_nearest_Cu_site_A": 0.89, "Bader_charge_e": 1.23, "moment_muB": 0.0}, "Cu_atom_farthest_off_a_site": {"height_A": 0.88, "neighbours_A": {"Cu": [2.3, 2.3, 2.31, 2.31, 2.37, 2.37, 2.68, 2.7], "Ta": [2.39]}, "next_atom_beyond_those_A": 3.22, "Voronoi_volume_A3": 11.3, "from_the_nearest_Cu_site_A": 1.44}, "Ta_to_that_A": 2.39, "host_atoms_well_off_their_sites": 5, "over_the_lowest_form_eV": {"r²SCAN": 0.96}}], "lowest_form_over_the_lowest_state_of_Ta_here_eV": {"r²SCAN": 0.57, "PBEsol": 0.61, "RPBE": 0.5}, "main_hops": [{"hop": 1, "between_forms": ["one that isn't listed", "one that isn't listed"], "atoms_that_move_A": [["Cu", 1.44], ["Cu", 1.44], ["Cu", 1.39], ["Ta", 1.26], ["Cu", 1.18], ["Cu", 1.08], ["Cu", 0.95]], "Ta_at_the_top": {"height_A": 0.87, "neighbours_A": {"Cu": [2.44, 2.51, 2.51, 2.54, 2.6, 2.68, 2.71, 2.85, 2.86, 2.89, 2.9, 2.92, 2.93, 2.96]}, "next_atom_beyond_those_A": 3.43, "Voronoi_volume_A3": 13.5, "Bader_charge_e": 1.22, "moment_muB": 0.0}, "top_over_the_lowest_form_eV": {"r²SCAN": 1.07}}, {"hop": 2, "between_forms": ["one that isn't listed", "one that isn't listed"], "atoms_that_move_A": [["Cu", 1.79], ["Cu", 1.42], ["Cu", 1.34], ["Ta", 1.34], ["Cu", 1.29], ["Cu", 1.25]], "Ta_at_the_top": {"height_A": 0.91, "neighbours_A": {"Cu": [2.43, 2.44, 2.49, 2.51, 2.56, 2.58, 2.68, 2.69, 2.77, 2.89]}, "next_atom_beyond_those_A": 3.17, "Voronoi_volume_A3": 13.3, "Bader_charge_e": 1.21, "moment_muB": 0.0}, "top": "Its higher end, as no barrier was found between the two.", "top_over_the_lowest_form_eV": {"r²SCAN": 1.07}}, {"hop": 3, "between_forms": ["one that isn't listed", "one that isn't listed"], "atoms_that_move_A": [["Cu", 1.43], ["Cu", 1.42], ["Cu", 1.38], ["Ta", 1.22], ["Cu", 1.16], ["Cu", 1.05], ["Cu", 0.96]], "Ta_at_the_top": {"height_A": 0.87, "neighbours_A": {"Cu": [2.44, 2.51, 2.51, 2.55, 2.59, 2.68, 2.7, 2.87, 2.88, 2.89, 2.89, 2.91, 2.91, 2.94]}, "next_atom_beyond_those_A": 3.46, "Voronoi_volume_A3": 13.4, "Bader_charge_e": 1.22, "moment_muB": 0.0}, "top_over_the_lowest_form_eV": {"r²SCAN": 1.07}}, {"hop": 4, "between_forms": ["D", "G"], "atoms_that_move_A": [["Ta", 1.72], ["Cu", 1.7], ["Cu", 1.45], ["Cu", 1.45], ["Cu", 1.22], ["Cu", 1.21], ["Cu", 1.03], ["Cu", 0.9]], "Ta_at_the_top": {"height_A": 0.91, "neighbours_A": {"Cu": [2.43, 2.44, 2.49, 2.5, 2.55, 2.59, 2.67, 2.7, 2.79, 2.9]}, "next_atom_beyond_those_A": 3.19, "Voronoi_volume_A3": 13.3, "Bader_charge_e": 1.21, "moment_muB": 0.0}, "top_over_its_two_ends_eV": {"r²SCAN": [0.8, 0.13]}, "top_over_the_lowest_form_eV": {"r²SCAN": 1.09}}, {"hop": 5, "between_forms": ["one that isn't listed", "one that isn't listed"], "atoms_that_move_A": [["Cu", 1.54], ["Cu", 1.45], ["Cu", 1.16], ["Ta", 1.11], ["Cu", 0.9]], "Ta_at_the_top": {"height_A": 0.97, "neighbours_A": {"Cu": [2.41, 2.47, 2.49, 2.49, 2.52, 2.55, 2.77, 2.82, 2.83, 2.84]}, "next_atom_beyond_those_A": 3.07, "Voronoi_volume_A3": 13.4, "Bader_charge_e": 1.21, "moment_muB": 0.0}, "top_over_the_lowest_form_eV": {"r²SCAN": 1.1}}, {"hop": 6, "between_forms": ["F", "E"], "atoms_that_move_A": [["Ta", 1.97], ["Cu", 1.83], ["Cu", 1.53], ["Cu", 1.29], ["Cu", 0.82]], "Ta_at_the_top": {"height_A": 0.94, "neighbours_A": {"Cu": [2.51, 2.52, 2.52, 2.52, 2.61, 2.61, 2.63, 2.63, 2.85, 2.87]}, "next_atom_beyond_those_A": 3.37, "Voronoi_volume_A3": 14.1, "Bader_charge_e": 1.24, "moment_muB": 0.0}, "top_over_its_two_ends_eV": {"r²SCAN": [0.52, 0.58]}, "top_over_the_lowest_form_eV": {"r²SCAN": 1.12}}], "lowest_route_along_[310]": {"hops_in_a_repeat": 16, "repeat_A": {"[310]": 5.65, "[-130]": 0.0}, "highest_hop": 5, "migration_barrier_eV": {"r²SCAN": 1.1, "PBEsol": 1.1, "RPBE": 0.93}}, "lowest_route_along_[-130]": {"hops_in_a_repeat": 25, "repeat_A": {"[310]": 0.0, "[-130]": 5.65}, "highest_hop": 6, "migration_barrier_eV": {"r²SCAN": 1.12, "PBEsol": 1.12, "RPBE": 0.97}}}], "result": {"in the perfect crystal": {"carried_in_r²SCAN_by": "Ta in place of Cu, with one Cu vacancy", "activation_energy_eV": {"r²SCAN": 1.89, "PBEsol": 1.97, "RPBE": 1.76}}, "along [310]": {"carried_in_r²SCAN_by": "Ta in place of Cu, with one Cu vacancy", "activation_energy_eV": {"r²SCAN": 0.96, "PBEsol": 0.99, "RPBE": 0.84}}, "along [-130]": {"carried_in_r²SCAN_by": "Ta in place of Cu, with one Cu vacancy", "activation_energy_eV": {"r²SCAN": 0.97, "PBEsol": 0.99, "RPBE": 0.84}}, "segregation_energy_eV_negative_if_bound": {"r²SCAN": -0.49, "PBEsol": -0.49, "RPBE": -0.35}, "easiest_top_over_the_lowest_state_in_the_perfect_crystal_eV": {"r²SCAN": 0.47, "PBEsol": 0.5, "RPBE": 0.49}, "easiest_direction_less_the_perfect_crystal_eV": {"r²SCAN": -0.93, "PBEsol": -0.98, "RPBE": -0.92}, "agreement": "The methods agree on the sign. In r²SCAN, PBEsol and RPBE the activation energy is lower along the boundary. They span 0.06 eV, or 6% of the largest.", "with_the_segregation_energy_counted": {"about": "That difference plus the segregation energy is the change in the activation energy of the flux of Ta, while it's dilute and in equilibrium with the perfect crystal. A strongly bound one soon fills its sites, and then gains less.", "easiest_direction_less_the_perfect_crystal_eV": {"r²SCAN": -1.41, "PBEsol": -1.47, "RPBE": -1.27}, "agreement": "The methods agree on the sign. In r²SCAN, PBEsol and RPBE that flux has a lower activation energy along the boundary. They span 0.20 eV, or 14% of the largest."}, "log10_rates": {"about": "The common logarithm of (kT/h) exp(−E/kT), per second, with that activation energy as E. The prefactor is assumed, and entropies and correlation are left out, so it may be off by a few powers of ten.", "at_100_C": {"easiest direction": {"r²SCAN": -0.1, "PBEsol": -0.5, "RPBE": 1.5, "spread": 2.0}, "perfect crystal": {"r²SCAN": -12.6, "PBEsol": -13.7, "RPBE": -10.9, "spread": 2.8}}, "at_400_C": {"easiest direction": {"r²SCAN": 6.0, "PBEsol": 5.7, "RPBE": 6.9, "spread": 1.2}, "perfect crystal": {"r²SCAN": -1.0, "PBEsol": -1.6, "RPBE": -0.0, "spread": 1.6}}}}, "structures": {"of": "Ta in place of Cu, with one Cu vacancy, at the boundary, relaxed in r²SCAN", "cell_A": [[5.6536, 5.6536, 0.0], [-5.6536, 5.6536, 0.0], [-2.8221, -0.5261, 27.4167]], "boundary_at_z_A": 13.71, "symbols": "Cu Cu Cu Cu Cu Cu Cu Cu Cu Cu Cu Cu Cu Cu Cu Cu Cu Cu Cu Cu Cu Cu Cu Cu Cu Cu Cu Cu Cu Cu Cu Cu Cu Cu Cu Cu Cu Cu Cu Cu Cu Cu Cu Cu Cu Cu Cu Cu Cu Cu Cu Cu Cu Cu Cu Cu Cu Cu Cu Cu Cu Cu Cu Cu Cu Cu Cu Cu Cu Cu Cu Cu Cu Cu Cu Cu Cu Cu Cu Cu Cu Cu Cu Cu Cu Cu Cu Cu Cu Cu Cu Cu Cu Cu Cu Cu Cu Cu Cu Cu Cu Cu Cu Cu Cu Cu Cu Cu Cu Cu Cu Cu Cu Cu Cu Cu Cu Cu Cu Cu Cu Cu Cu Cu Cu Cu Cu Cu Cu Cu Cu Cu Cu Cu Cu Cu Cu Cu Cu Cu Cu Cu Cu Cu Cu Cu Cu Cu Ta", "lowest_form_A": [[1.96, 0.35, 0.18], [5.44, 4.82, 0.18], [0.78, 2.52, 0.18], [4.26, 1.34, 0.19], [-1.39, 2.63, 25.44], [-0.22, 4.8, 25.44], [0.78, 1.45, 25.44], [1.96, 3.62, 25.45], [-2.54, 0.31, 25.66], [0.28, 3.14, 27.38], [1.96, 6.0, 0.18], [5.44, 10.48, 0.18], [0.78, 8.18, 0.18], [4.26, 7.0, 0.19], [-1.39, 8.29, 25.44], [-0.22, 10.46, 25.44], [0.78, 7.11, 25.44], [1.96, 9.28, 25.45], [-2.54, 5.96, 25.66], [0.28, 8.8, 27.38], [1.42, 4.21, 1.92], [2.54, 1.98, 1.93], [3.65, 5.33, 1.92], [4.76, 3.1, 1.92], [0.27, 0.83, 1.99], [-0.32, 4.77, 3.73], [4.2, 1.38, 3.73], [0.82, 2.52, 3.73], [1.95, 0.25, 3.74], [3.08, 3.64, 3.74], [0.23, 0.8, 5.52], [2.5, 1.94, 5.53], [4.76, 3.06, 5.53], [1.37, 4.2, 5.53], [3.63, 5.32, 5.53], [4.18, 1.36, 7.32], [1.91, 0.22, 7.32], [0.79, 2.48, 7.32], [3.05, 3.62, 7.33], [-0.34, 4.74, 7.32], [2.49, 1.9, 9.1], [3.58, 5.3, 9.14], [1.34, 4.17, 9.11], [-0.94, 3.02, 9.09], [0.2, 0.77, 9.1], [-0.4, 4.68, 10.85], [2.98, 3.58, 10.95], [0.77, 2.42, 10.83], [1.95, 0.23, 10.94], [4.14, 1.31, 10.94], [0.62, 3.68, 12.83], [0.14, 0.9, 12.66], [3.6, 5.25, 12.68], [2.54, 1.94, 12.83], [-0.14, 4.98, 14.75], [1.06, 1.48, 14.77], [2.12, 3.76, 14.7], [3.24, 0.38, 14.76], [1.48, -0.21, 16.52], [0.36, 3.2, 16.49], [-0.77, 0.93, 16.47], [3.74, 4.35, 16.52], [2.62, 2.06, 16.59], [3.16, 0.35, 18.33], [0.89, 1.48, 18.32], [2.04, 3.75, 18.34], [-1.34, 2.62, 18.32], [-0.23, 4.87, 18.33], [2.58, 2.04, 20.11], [-1.93, 4.3, 20.11], [1.46, -0.22, 20.11], [-0.81, 0.91, 20.12], [0.33, 3.17, 20.12], [3.14, 0.33, 21.9], [2.02, 3.73, 21.9], [0.88, 1.45, 21.9], [-1.39, 2.59, 21.91], [-0.25, 4.86, 21.9], [0.3, 3.14, 23.64], [-0.86, 0.87, 23.7], [-1.97, 4.3, 23.71], [1.46, -0.24, 23.71], [2.57, 1.99, 23.7], [1.42, 9.87, 1.92], [2.54, 7.64, 1.93], [3.65, 10.98, 1.92], [4.76, 8.76, 1.92], [0.27, 6.48, 1.99], [-0.32, 10.42, 3.73], [4.2, 7.04, 3.73], [0.82, 8.18, 3.73], [1.95, 5.9, 3.74], [3.08, 9.3, 3.74], [0.23, 6.46, 5.52], [2.49, 7.59, 5.53], [4.76, 8.71, 5.53], [1.36, 9.85, 5.53], [3.63, 10.98, 5.53], [4.17, 7.0, 7.32], [1.91, 5.88, 7.32], [0.78, 8.14, 7.33], [3.04, 9.27, 7.32], [-0.35, 10.4, 7.33], [2.46, 7.54, 9.11], [3.6, 10.96, 9.1], [1.33, 9.83, 9.12], [-0.93, 8.69, 9.14], [0.2, 6.42, 9.13], [-0.37, 10.43, 10.88], [3.0, 9.23, 10.88], [0.78, 8.08, 10.91], [1.86, 5.82, 10.98], [4.1, 7.03, 10.95], [1.29, 9.92, 12.61], [-0.85, 8.71, 12.62], [0.09, 6.31, 12.69], [3.79, 10.33, 12.86], [2.4, 7.59, 12.8], [-0.3, 10.56, 14.56], [0.88, 7.29, 14.75], [2.1, 9.45, 14.75], [3.03, 6.06, 14.8], [-1.4, 8.24, 14.83], [1.46, 5.46, 16.56], [0.34, 8.9, 16.53], [-0.76, 6.59, 16.57], [3.78, 9.96, 16.5], [2.63, 7.74, 16.53], [3.17, 6.02, 18.31], [0.91, 7.16, 18.33], [2.04, 9.41, 18.32], [-1.35, 8.29, 18.33], [-0.23, 10.54, 18.33], [2.59, 7.7, 20.11], [-1.93, 9.96, 20.12], [1.46, 5.44, 20.11], [-0.81, 6.56, 20.11], [0.33, 8.83, 20.13], [3.14, 5.99, 21.9], [2.02, 9.38, 21.91], [0.88, 7.11, 21.9], [-1.39, 8.25, 21.9], [-0.25, 10.52, 21.91], [0.3, 8.8, 23.64], [-0.86, 6.53, 23.7], [-1.97, 9.95, 23.71], [1.45, 5.42, 23.71], [2.57, 7.64, 23.7], [-1.25, 2.58, 14.39]], "top_of_the_easiest_route_A": [[1.96, 0.35, 0.18], [5.44, 4.82, 0.18], [0.78, 2.52, 0.18], [4.26, 1.34, 0.19], [-1.39, 2.63, 25.44], [-0.22, 4.8, 25.44], [0.78, 1.45, 25.44], [1.96, 3.62, 25.45], [-2.54, 0.31, 25.66], [0.28, 3.14, 27.38], [1.96, 6.0, 0.18], [5.44, 10.48, 0.18], [0.78, 8.18, 0.18], [4.26, 7.0, 0.19], [-1.39, 8.29, 25.44], [-0.22, 10.46, 25.44], [0.78, 7.11, 25.44], [1.96, 9.28, 25.45], [-2.54, 5.96, 25.66], [0.28, 8.8, 27.38], [1.44, 4.2, 1.92], [2.55, 1.97, 1.93], [3.66, 5.32, 1.92], [4.78, 3.09, 1.92], [0.28, 0.82, 1.98], [-0.29, 4.74, 3.72], [4.23, 1.36, 3.73], [0.84, 2.5, 3.73], [1.98, 0.23, 3.73], [3.1, 3.62, 3.74], [0.27, 0.77, 5.51], [2.53, 1.9, 5.52], [4.8, 3.03, 5.52], [1.4, 4.16, 5.52], [3.67, 5.29, 5.52], [4.23, 1.31, 7.31], [1.96, 0.18, 7.31], [0.84, 2.44, 7.32], [3.1, 3.57, 7.31], [-0.29, 4.71, 7.31], [2.54, 1.85, 9.1], [3.65, 5.24, 9.11], [1.41, 4.12, 9.11], [-0.86, 2.99, 9.09], [0.26, 0.72, 9.1], [-0.3, 4.66, 10.86], [3.1, 3.5, 10.94], [0.85, 2.4, 10.86], [1.97, 0.11, 10.86], [4.22, 1.26, 10.92], [1.38, 4.1, 12.75], [-0.77, 2.96, 12.64], [0.22, 0.68, 12.62], [3.69, 5.18, 12.66], [2.5, 1.74, 12.66], [-0.24, 4.85, 14.62], [0.9, 1.79, 14.65], [3.14, 0.59, 14.77], [-1.47, 2.62, 14.83], [1.41, -0.13, 16.47], [0.32, 3.24, 16.52], [-0.82, 0.96, 16.5], [3.7, 4.43, 16.69], [2.54, 2.1, 16.66], [3.12, 0.37, 18.34], [0.83, 1.52, 18.35], [1.96, 3.81, 18.36], [-1.41, 2.66, 18.3], [-0.27, 4.92, 18.32], [2.54, 2.07, 20.11], [-1.97, 4.32, 20.11], [1.43, -0.2, 20.13], [-0.85, 0.95, 20.13], [0.28, 3.21, 20.13], [3.12, 0.35, 21.9], [1.99, 3.75, 21.9], [0.85, 1.48, 21.91], [-1.42, 2.61, 21.91], [-0.28, 4.88, 21.91], [0.29, 3.16, 23.65], [-0.87, 0.88, 23.71], [-1.99, 4.31, 23.72], [1.44, -0.23, 23.71], [2.56, 2.0, 23.7], [1.44, 9.86, 1.92], [2.55, 7.63, 1.93], [3.66, 10.97, 1.92], [4.78, 8.74, 1.92], [0.28, 6.47, 1.98], [-0.29, 10.4, 3.72], [4.23, 7.01, 3.73], [0.84, 8.15, 3.73], [1.98, 5.88, 3.73], [3.1, 9.28, 3.74], [0.27, 6.42, 5.5], [2.54, 7.56, 5.52], [4.8, 8.68, 5.52], [1.4, 9.82, 5.52], [3.67, 10.94, 5.52], [4.23, 6.96, 7.3], [1.97, 5.84, 7.31], [0.83, 8.09, 7.3], [3.1, 9.22, 7.31], [-0.3, 10.36, 7.32], [2.53, 7.5, 9.09], [3.66, 10.9, 9.09], [1.4, 9.75, 9.09], [-0.87, 8.62, 9.1], [0.28, 6.38, 9.11], [-0.32, 10.3, 10.85], [3.09, 9.17, 10.9], [0.85, 8.03, 10.91], [1.98, 5.8, 10.93], [4.2, 6.94, 10.9], [1.31, 9.78, 12.61], [-0.78, 8.52, 12.82], [0.25, 6.29, 12.64], [3.64, 10.75, 12.73], [2.54, 7.57, 12.85], [-0.3, 10.48, 14.59], [0.77, 7.35, 14.71], [2.09, 9.49, 14.78], [3.02, 6.05, 14.79], [1.39, 5.47, 16.48], [0.24, 8.94, 16.51], [-0.83, 6.66, 16.5], [3.72, 10.06, 16.52], [2.5, 7.76, 16.56], [3.1, 6.09, 18.36], [0.84, 7.18, 18.32], [1.98, 9.45, 18.3], [-1.39, 8.31, 18.35], [-0.24, 10.59, 18.36], [2.54, 7.74, 20.12], [-1.97, 9.99, 20.11], [1.41, 5.47, 20.12], [-0.84, 6.59, 20.12], [0.29, 8.85, 20.13], [3.11, 6.01, 21.9], [1.99, 9.4, 21.91], [0.85, 7.13, 21.91], [-1.42, 8.27, 21.9], [-0.28, 10.54, 21.91], [0.28, 8.81, 23.64], [-0.87, 6.54, 23.71], [-1.99, 9.96, 23.71], [1.44, 5.42, 23.71], [2.55, 7.65, 23.71], [3.05, 3.38, 14.55]]}, "notes_on_the_results": {"doubts": ["For Ta as an interstitial, or on a site beside an interstitial Cu atom, at the boundary: at its highest point along [310] the two sides have sheared by 0.4 Å, which one defect couldn't do to a wide boundary, so that barrier may depend on the cell's width.", "For Ta as an interstitial, or on a site beside an interstitial Cu atom, at the boundary: its highest hop along [310] moves 5 atoms at once, by 6.2 Å in all, in a cell only 8.0 Å wide, so its barrier may depend on that width.", "For Ta as an interstitial, or on a site beside an interstitial Cu atom, at the boundary: its highest hop along [-130] moves 5 atoms at once, by 7.4 Å in all, in a cell only 8.0 Å wide, so its barrier may depend on that width."]}, "run_times": ["search for forms and paths on the learned potential PET-MAD, 25 runs (107 to 151 atoms): 1 to 4,444 s each on 8 vCPUs (AMD EPYC, AMD EPYC 9755).", "search for forms and paths on the learned potential PET-MAD, 2 runs (149 to 151 atoms): 5,435 to 13,888 s each on 16 vCPUs (AMD EPYC 9755).", "force constants on the learned potential PET-MAD, from which DFT's optimiser starts, 65 runs (149 to 151 atoms): 61 to 376 s each on 8 vCPUs (AMD EPYC 9755).", "r²SCAN relaxations of forms, paths and saddles in the DFT code, 73 runs (149 to 151 atoms): 13 to 158 s each on one H100.", "r²SCAN single point, with a search for lower electronic states, in the DFT code, 29 runs (149 to 151 atoms): 36 to 58 s each on one H100.", "PBEsol stresses of the perfect crystal, for its lattice, in the DFT code (1 atoms): 4 s on 16 vCPUs (AMD EPYC).", "PBEsol single point, with a search for lower electronic states, in the DFT code, 14 runs (149 to 151 atoms): 26 to 37 s each on one H100.", "RPBE stresses of the perfect crystal, for its lattice, in the DFT code (1 atoms): 5 s on 16 vCPUs (AMD EPYC).", "RPBE single point, with a search for lower electronic states, in the DFT code, 14 runs (149 to 151 atoms): 29 to 40 s each on one H100.", "r²SCAN single point, with a search for lower electronic states, in the DFT code, 7 runs (107 to 150 atoms): 23 to 59 s each on one H200.", "PBEsol single point, with a search for lower electronic states, in the DFT code, 5 runs (107 to 150 atoms): 18 to 23 s each on one H200.", "RPBE single point, with a search for lower electronic states, in the DFT code, 5 runs (107 to 150 atoms): 18 to 30 s each on one H200.", "r²SCAN relaxations of forms, paths and saddles in the DFT code, 8 runs (107 to 108 atoms): 240 to 584 s each on 8 vCPUs (AMD EPYC, Intel Xeon).", "r²SCAN single point, with a search for lower electronic states, in the DFT code (108 atoms): 371 s on 16 vCPUs (AMD EPYC).", "PBEsol single point, with a search for lower electronic states, in the DFT code (108 atoms): 311 s on 8 vCPUs (AMD EPYC).", "RPBE single point, with a search for lower electronic states, in the DFT code (108 atoms): 339 s on 8 vCPUs (AMD EPYC)."]}